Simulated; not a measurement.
{"formula": "PbFeO(BO3)", "space_group": "Pnma", "property": "relaxed structure and ground state", "method": {"name": "rVV10", "program": "VASP 6.6.1", "in_general": "The crystal is relaxed with density functional theory in VASP, a plane-wave PAW code, using rVV10, a nonlocal van der Waals functional, with spin. DFT starts from a learned potential's guess (PET-MAD or PET-OMat) where that lies near the starting structure, and from the starting structure too where the guess goes far. A few collinear magnetic orders are tried wherever a moment survives, and the relaxation keeps the starting symmetry unless such an order lowers it. All this is at 0 K, for perfectly ordered crystals, without zero-point energy, spin–orbit coupling or a Hubbard U. VASP gives the energies, forces and stresses, and our own optimiser moves the atoms and the cell, with the stress corrected for the finite cutoff.", "caveats": ["Spin–orbit coupling, which is left out, may narrow or close this gap. In our tests on 186 insulators with lead, pooled over methods from PBE and r²SCAN to hybrids and G₀W₀, it took 0.3 eV off the gap in the median, and up to 1.4.", "This functional's exchange is a GGA's, which makes a magnetic insulator's gap far too narrow, or closes it. In our test rev-vdW-DF2 gave NiCl₂ 1.0 eV, where HSE06 gave 4.2."]}, "notes": ["This functional's exchange is a GGA's, which makes a magnetic insulator's gap far too narrow, or closes it. In our test rev-vdW-DF2 gave NiCl₂ 1.0 eV, where HSE06 gave 4.2."], "structure": {"cell": {"a": 6.574, "b": 5.983, "c": 8.878}, "sites": [["Pb", "4c", 0.0111, 0.25, 0.351], ["Fe", "4a", 0, 0, 0], ["B", "4c", 0.2817, 0.25, 0.761], ["O", "4c", 0.2105, 0.25, 0.9084], ["O", "4c", 0.386, 0.25, 0.4006], ["O", "8d", 0.1806, 0.547, 0.1885]], "relaxed_in": "rVV10", "starting_structure": "a measured one from the Crystallography Open Database", "before_relaxation": {"space_group": "Pnma", "cell": {"a": 7.009, "b": 5.941, "c": 8.334}, "sites": [["Pb", "4c", 0.0562, 0.25, 0.357], ["Fe", "4a", 0, 0, 0], ["B", "4c", 0.28, 0.25, 0.7657], ["O", "4c", 0.182, 0.25, 0.9106], ["O", "4c", 0.3929, 0.25, 0.3845], ["O", "8d", 0.1697, 0.5494, 0.195]]}}, "values": {"volume_Å3_per_atom": 12.47, "density_g_per_cm3": 6.43, "formation_energy_eV_per_atom": -1.799, "band_gap_eV": 0.19, "least_direct_gap_eV": 0.24, "magnetic_order": "antiferromagnetic", "net_spin_moment_μB_per_formula_unit": 0.0, "largest_atomic_spin_moment_μB": 3.34}, "measured": ["Measured at an unlisted temperature: a = 7.009 Å, b = 5.941 Å and c = 8.334 Å (Park et al., Chemistry of Materials, 2003; COD 4000265). The relaxed volume is 0.6% larger. In the measured cell, the relaxed fractional coordinates put the farthest atom 0.32 Å from its measured place. One Pb atom's 4 nearest O in the measured crystal lie at a mean of 2.36 Å, and in the relaxed one the same atoms lie at a mean of 2.49 Å. Either the calculation or the measurement may be at fault, since published coordinates are often much less sure than the cell."], "notes_on_the_results": {"notes": ["Relaxed PbFeO(BO₃): space group Pnma, 28 atoms in the primitive cell, 12.47 Å³ per atom, 6.43 g/cm³", "Neighbours: Pb has 7 O at 2.38 to 2.91 Å. Fe has 6 O (2 at 1.89, 2 at 2.07 and 2 at 2.19 Å) [FeO₆ octahedron, uneven bonds, angles 83 to 97°]. B has 3 O (1 at 1.39 and 2 at 1.40 Å). O1 has 1 B at 1.39 Å, 2 Fe at 2.19 Å and 1 Pb at 2.91 Å. O2 has 2 Fe at 1.89 Å (105° apart) and 2 Pb at 2.38 and 2.50 Å. O3 has 1 B at 1.40 Å, 1 Fe at 2.07 Å (B–O–Fe 126°) and 2 Pb at 2.55 and 2.83 Å. The shortest Fe–Fe distance is 2.99 Å, Pb–Fe 3.46 Å and Pb–Pb 3.74 Å.", "Formation energy: −1.799 eV per atom, from fcc Pb (space group Fm-3m), ferromagnetic bcc Fe (space group Im-3m), α-rhombohedral B (space group R-3m) and O₂ molecules.", "Magnetism: antiferromagnetic, with no net moment. Spins are opposed in all of the Fe–Fe pairs at 2.99 Å. The spins form alternating (010) layers, 3.0 Å apart. The moments within atomic spheres, whose radii are about 0.4 of each atom's shortest bond and so grow with it, are Fe ±3.34, O3 ±0.05 μB.", "This is the lowest state found from 22 collinear starts. On one structure close to the final one, rougher runs with fewer k-points give the states these energies in meV per Fe, by the share of Fe–Fe pairs that are opposed: this order (all at 2.99 Å and none at 5.52 Å), −161; all at 2.99 Å and all at 5.52 Å, −137; half at 2.99 Å and none at 5.52 Å, −58; none at 2.99 Å and all at 5.52 Å (2.4 μB on Fe), −2.0; parallel (2.4 μB on Fe), 0. With each relaxed and with the full k-points, this state lies 87 meV per Fe below parallel spins.", "Band gap (rVV10): 0.19 eV, indirect, from the zone-boundary point k = (0.5, 0.5, 0.5) to Γ. The least direct gap is 0.24 eV, at the zone-boundary point k = (0, 0.5, 0). Spin–orbit coupling, which is left out, may narrow or close this gap. In our tests on 186 insulators with lead, pooled over methods from PBE and r²SCAN to hybrids and G₀W₀, it took 0.3 eV off the gap in the median, and up to 1.4. Here k is in the reciprocal axes of the conventional cell."]}, "run_times": {"this_calculation": ["The learned potential PET-OMat, first guess at the structure, which DFT may not use (28 atoms): 12 s on 4 vCPUs (Intel Xeon).", "VASP, rVV10 single point, 29 runs: from 2.0 min (28 atoms, 3×3×3 k-mesh, spin-polarised, light settings) to 2.1 h (56 atoms, 3×3×3 k-mesh, spin-polarised, light settings) on 32 vCPUs, summing to 8.7 h.", "The learned potential PET-OMat, finite-difference Hessian to precondition DFT's relaxation, 8 runs: from 11 s (28 atoms) to 20 s (56 atoms) on 4 vCPUs (AMD EPYC), summing to 1.9 min.", "VASP, rVV10 relaxation, 8 runs: from 18 min (28 atoms, 72 k-points, spin-polarised, 4 steps) to 6.1 h (56 atoms, 36 k-points, spin-polarised, 7 steps) on 32 vCPUs, summing to 13 h.", "VASP, rVV10 single point with band energies (28 atoms, 160 k-points, bands at 192 k-points, spin-polarised): 59 min on 32 vCPUs (AMD EPYC).", "Together these used 714 vCPU-hours."]}}